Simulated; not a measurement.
{"formula": "Mn(AsF6)2", "space_group": "I-42d", "property": "orbital make-up of the electronic states", "method": {"name": "r²SCAN+U (U = 1.7 eV on Mn), with Löwdin's projections of the states", "program": "our DFT code", "known_error": "In our tests on eleven compounds of Cr to Ni, VASP's U, which acts on other orbitals than our DFT code's, gave the d states 1 to 9 points more of the valence edge, in one made the lowest empty state another band's, and moved the d states' centre up by up to 0.4 eV and the anion's p down by up to 0.6 in the five where those were compared, while another choice of orbitals often changes a share by 10 to 60% of itself."}, "notes": ["Our DFT code projects the states on free atoms' orbitals, made orthogonal by Löwdin's method, and our own script averages over energy, so counts and shares are approximate.", "A shell's centre is the mean energy of the middle 80% of its filled states, over all its element's atoms, and its marks are the means around their 10% and 90% points. Its count includes its share of the bonds, so a formally empty shell has one too.", "What a shell has below the lowest energy that is counted, as in the 2s bands of N, O and F, is left out, so its count can be short.", "Energies are from the valence-band top, and states are counted down to −12 eV, or −17 for As 4s. A shell may have gaps between its marks, so its centre is a mean and needn't be a level. Weight in a distant band can pull a mark far out, and the centre too.", "The U lowers the filled states of the shell that it acts on and raises the empty ones, so these figures depend on its size.", "The shares of the highest filled and the lowest empty state are means over any states that are degenerate with them. Those within 0.3 eV can differ, since a flatter band nearby can outweigh that state.", "The rest of the states lies in shells that aren't named, such as most elements' outer s, or in no orbital, as between the atoms. Most metals' empty p shells aren't projected on, so their neighbours' counts and shares take in part of that weight.", "The remaining notes are on the crystal's structure and ground state.", "In our tests on five chlorides and bromides, the gap in r²SCAN with a U was up to 1.5 eV too narrow. We have tested no fluoride, whose gap may be several eV too narrow.", "r²SCAN+U can choose the wrong magnetic order, or give one to a crystal that really has none."], "caution": "The crystal's structure or ground state is in some doubt; see the notes after the results.", "structure": {"cell": {"a": 7.496, "c": 15.316}, "sites": [["Mn", "4a", 0, 0, 0], ["As", "8c", 0, 0, 0.2185], ["F", "16e", 0.0405, 0.1514, 0.8672], ["F", "16e", 0.0445, 0.1605, 0.7068], ["F", "16e", 0.0634, 0.2287, 0.2158]], "relaxed_in": "r²SCAN+U (U = 1.7 eV on Mn)", "starting_structure": "a measured one from the Crystallography Open Database"}, "values": {"filled_shells": {"Mn 3d": {"electrons_per_atom": 5.1, "centre_eV": -1.02, "lower_mark_eV": -3.9, "upper_mark_eV": -0.1}, "As 4s": {"electrons_per_atom": 0.6, "centre_eV": -9.87, "lower_mark_eV": -10.0, "upper_mark_eV": -9.7}, "As 4p": {"electrons_per_atom": 0.9, "centre_eV": -6.09, "lower_mark_eV": -6.8, "upper_mark_eV": -4.6}, "F 2p": {"electrons_per_atom": 5.5, "centre_eV": -3.23, "lower_mark_eV": -6.3, "upper_mark_eV": -1.7}}, "shares_within_0.3_eV_of_the_valence_band_top_percent": {"Mn 3d": 74, "F 2p": 24, "the rest": 2}, "shares_within_0.3_eV_of_the_conduction_band_bottom_percent": {"As 4s": 39, "F 2p": 32, "Mn 3d": 1, "As 4p": 1, "the rest": 27}, "shares_of_the_highest_filled_state_percent": {"Mn 3d": 72, "F 2p": 25, "the rest": 2}, "shares_of_the_lowest_empty_state_percent": {"As 4s": 38, "F 2p": 30, "Mn 3d": 1, "the rest": 31}}, "ground_state": {"method": "r²SCAN+U", "program": "our DFT code", "energy_above_hull_meV_per_atom": 0, "magnetic_order": "antiferromagnetic", "kind_of_order_is_decided_in_this_method": false}, "notes_on_the_results": {"notes": ["The remaining notes are on the crystal's structure and ground state.", "The magnetic order is undecided, since the lowest states are too close to rank with confidence.", "The gap depends on the order: in r²SCAN+U and on the same k-points, another state, with a net moment of 5.0 μB per formula unit, has a gap that is 0.16 eV narrower."]}, "run_times": {"this_property": ["Our DFT code, r²SCAN+U single point with density of states (30 atoms, 4×4×4 k-mesh, 9×9×9 k-mesh for the density of states, spin-polarised): 3.2 min on 16 vCPUs (AMD EPYC)."]}}